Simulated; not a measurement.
{"formula": "Ca2HfTiN4", "space_group": "P2/m", "property": "electric field gradients and quadrupole couplings", "method": {"name": "r²SCAN", "program": "dft", "known_error": "In our tests on 74 crystals, 83 quadrupole couplings of various elements lay typically 10% from the measured ones, and within 25% four times in five, though small ones can be far off."}, "notes": ["The gradients are for atoms at rest. Vzz is the tensor's principal value of largest size. A coupling is the size of eQVzz/h, for the isotope's tabulated quadrupole moment Q (Stone, IAEA, INDC(NDS)-0833, 2021). A site's number counts its element's sites in the structure's order.", "Spin–orbit coupling is left out, which can move the gradients at and beside Hf. In our tests it moved some heavy elements' by next to nothing, and Bi's in Bi₂Se₃ by over half."], "caution": "Some of these results are doubtful; see the notes after them.", "structure": {"cell": {"a": 5.544, "b": 3.209, "c": 5.821, "beta": 108.5}, "sites": [["Ca", "1a", 0, 0, 0], ["Ca", "1e", 0.5, 0.5, 0], ["Hf", "1f", 0, 0.5, 0.5], ["Ti", "1g", 0.5, 0, 0.5], ["N", "2m", 0.244, 0, 0.7109], ["N", "2n", 0.2705, 0.5, 0.2919]], "relaxed_in": "r²SCAN", "starting_structure": "a calculated one from the Alexandria database"}, "values": {"sites": {"Ca1": {"Vzz_1e21_V_per_m2": -2.71, "asymmetry": 0.07, "isotope": "43Ca", "quadrupole_coupling_size_MHz": 2.67, "highest_NQR_line_MHz": 0.572}, "Ca2": {"Vzz_1e21_V_per_m2": -3.17, "asymmetry": 0.08, "isotope": "43Ca", "quadrupole_coupling_size_MHz": 3.13, "highest_NQR_line_MHz": 0.669}, "Hf": {"Vzz_1e21_V_per_m2": 7.41, "asymmetry": 0.01, "isotope": "177Hf", "quadrupole_coupling_size_MHz": 604, "highest_NQR_line_MHz": 129}, "Ti": {"Vzz_1e21_V_per_m2": 0.95, "asymmetry": 0.91, "isotope": "49Ti", "quadrupole_coupling_size_MHz": 5.66, "highest_NQR_line_MHz": 1.11}, "N1": {"Vzz_1e21_V_per_m2": 1.11, "asymmetry": 0.22, "Vzz_axis": "towards a neighbouring Ti", "isotope": "14N", "quadrupole_coupling_size_MHz": 0.547, "highest_NQR_line_MHz": 0.44}, "N2": {"Vzz_1e21_V_per_m2": -1.21, "asymmetry": 0.23, "Vzz_axis": "towards a neighbouring Hf", "isotope": "14N", "quadrupole_coupling_size_MHz": 0.6, "highest_NQR_line_MHz": 0.485}}}, "ground_state": {"method": "r²SCAN", "program": "dft", "energy_above_hull_meV_per_atom": 37, "magnetic_order": "none"}, "notes_on_the_results": {"notes": ["By Löwdin's projections, N1's p orbital along the axis of Vzz holds 1.41 electrons, and the two across it 1.44 each on average; N2's p orbital along the axis of Vzz holds 1.45 electrons, and the two across it 1.41 each on average. These counts move charge from anions to cations, so they compare only between sites with like neighbours, and to about 0.03 electron. In our tests an imbalance of under 0.2 electron followed the gradient poorly.", "Where the asymmetry is near 1, Vzz's sign and axis say little.", "The remaining notes are on the crystal's structure and ground state.", "In r²SCAN, a gap as narrow as this crystal's is often half the real one, or less."]}, "run_times": {"this_property": ["r²SCAN single point with electric field gradients (8 atoms, 384 k-points): 17 s on 4 vCPUs (AMD EPYC).", "r²SCAN single point (8 atoms, 384 k-points): 21 s on 4 vCPUs (AMD EPYC).", "Together these used 2.5 vCPU-minutes."]}}